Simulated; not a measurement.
{"formula": "LaPdPt4", "space_group": "F-43m", "property": "electric field gradients and quadrupole couplings", "method": {"name": "r²SCAN", "program": "dft", "known_error": "These runs use's own PAW data, which differ from the ground state's."}, "notes": ["The gradients are for atoms at rest. Vzz is the tensor's principal value of largest size.", "Spin–orbit coupling is left out, which can move the gradients at and beside Pt. In our tests it moved some heavy elements' by next to nothing, and Bi's in Bi₂Se₃ by over half.", "We haven't compared a gradient at Pt with measurement, so the known error doesn't cover it."], "values": {"sites": {"La": {"Vzz_1e21_V_per_m2": 0.0}, "Pd": {"Vzz_1e21_V_per_m2": 0.0}, "Pt": {"Vzz_1e21_V_per_m2": -20.6, "asymmetry": 0.0, "Vzz_axis": "along ⟨111⟩"}}}, "structure": {"cell": {"a": 7.591}, "sites": [["La", "4a", 0, 0, 0], ["Pd", "4c", 0.25, 0.25, 0.25], ["Pt", "16e", 0.6245, 0.6245, 0.6245]], "relaxed_in": "r²SCAN", "starting_structure": "a calculated one from the Alexandria database"}, "ground_state": {"method": "r²SCAN", "program": "dft", "energy_above_hull_meV_per_atom": 61, "magnetic_order": "none"}, "notes_on_the_results": {"notes": ["Among the atoms of Pt, Vzz lies along 4 different directions.", "By Löwdin's projections in the DFT code, Pt's d orbitals hold 8.95 electrons, and dxy + dx²−y² − (dxz + dyz)/2 − dz² is +0.19, with z along the axis of Vzz. These counts move charge from anions to cations, so they compare only between sites with like neighbours, and to about 0.03 electron. A positive imbalance makes Vzz more positive, but uneven p orbitals, which aren't counted, often outweigh it.", "The gradient at Pt is what is left of large parts that cancel.", "The remaining notes are on the crystal's structure and ground state.", "The crystal lies 61 meV per atom above another structure of this formula, one built by analogy with a form of CePdPt₄, in space group P-6m2."]}, "run_times": {"this_property": ["r²SCAN single point with electric field gradients (6 atoms, 15×15×15 k-mesh): 51 s on 4 vCPUs (Intel Xeon).", "r²SCAN single point with electric field gradients on a coarser k-mesh as a check (6 atoms, 12×12×12 k-mesh): 36 s on 4 vCPUs (Intel Xeon).", "r²SCAN single point (6 atoms, 9×9×9 k-mesh): 15 s on 4 vCPUs (Intel Xeon).", "Together these used 6.8 vCPU-minutes."]}}